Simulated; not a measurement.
{"formula": "Na2PmAcSe4", "space_group": "P2/m", "property": "relaxed structure and formation energy", "method": {"name": "r²SCAN+rVV10", "program": "our DFT code", "known_error": "On compounds with a large volume per atom in our tests, it missed measured formation enthalpies by 0.06 eV per atom and volumes by 1.7% on average."}, "notes": ["A learned potential took the relaxation's first steps, and DFT finished it. No distortion of lower symmetry was looked for, except any that an order of spins or orbitals brings, so the crystal may be unstable against one.", "The values with spin–orbit coupling rest on a further run, with no atom moved. All the others leave it out. In our tests on six compounds, our DFT code and VASP differed by 0.01 eV per atom on average in the coupling's effect on the formation energy.", "The hull is built from a list of measured and predicted phases of these elements, in the same method. Most of those were relaxed by a learned potential and then loosely by DFT, which in a few left the potential's cell as it was.", "The density takes Pm's mass number as 145.", "A label such as Na1 counts that element's sites, in the structure's order.", "The formation energy is relative to bcc Na, double hcp Pm, fcc Ac and trigonal Se.", "Our list of phases has no other structure of this formula, so none was compared.", "Pm is calculated as trivalent, with its 4f electrons held in the core, so their moment and levels are left out. Its PAW file is pslibrary's, regenerated with an added f projector that was set by agreement with VASP.", "Holding 4f in the core leaves false steps in formation energy from one lanthanide to the next. The energy above the hull mostly cancels these steps. A frozen 4f shell overstates the lanthanides' contraction. In our r²SCAN tests against measured cells, insulators' volumes were typically 2% too large with Pr or Nd and 1 to 2% too small with Dy to Tm, against 0.5% too large with Y, La or Lu.", "Promethium and actinium have no stable isotopes, so this crystal is radioactive.", "The gap in r²SCAN+rVV10 is usually too narrow, but the 4f levels that are left out, above all Pr's and Tb's, can really lie inside a wide gap, and make the real one narrower still.", "With spin–orbit coupling a gap in r²SCAN+rVV10 is usually too narrow, so it needn't be nearer the real one than the gap without.", "Its values with spin–orbit coupling are our DFT code's without it, plus the changes that VASP finds in r²SCAN, since our DFT code can't add it with our PAW files that hold 4f electrons in the core."], "values": {"formation_energy_eV_per_atom": -1.973, "energy_above_hull_meV_per_atom": 11, "band_gap_eV": 2.31, "gap_is_direct": false, "least_direct_gap_eV": 2.36, "density_g_per_cm3": 5.39, "volume_Å3_per_atom": 28.26, "magnetic_order_without_4f_moments": "none", "formation_energy_with_spin_orbit_eV_per_atom": -1.963, "band_gap_with_spin_orbit_eV": 2.2, "least_direct_gap_with_spin_orbit_eV": 2.24, "dimensions_of_bonding": 3, "is_polar": false, "nearest_neighbours_Å": {"Pm–Se": 2.96, "Na–Se": 3.02, "Ac–Se": 3.07}, "neighbours": {"Na1": "6 Se at 3.02 Å [NaSe₆ octahedron]", "Na2": "6 Se (4 at 3.12 and 2 at 3.14 Å) [NaSe₆ octahedron]", "Pm": "6 Se (2 at 2.96 and 4 at 2.98 Å) [PmSe₆ octahedron, angles 86 to 94°]", "Ac": "6 Se (4 at 3.07 and 2 at 3.08 Å) [AcSe₆ octahedron, angles 86 to 94°]", "Se1": "2 Pm at 2.98 Å, 3 Na (1 at 3.02 and 2 at 3.12 Å) and 1 Ac at 3.08 Å", "Se2": "1 Pm at 2.96 Å, 3 Na (2 at 3.02 and 1 at 3.14 Å) and 2 Ac at 3.07 Å"}, "lowest_mixture_of_other_formulas": [{"formula": "NaAcSe2", "space_group": "R-3m", "share_of_atoms": 0.5, "formation_energy_eV_per_atom": -2.0, "structure_is_by_analogy": true}, {"formula": "NaPmSe2", "space_group": "R-3m", "share_of_atoms": 0.5, "formation_energy_eV_per_atom": -1.969, "structure_is_by_analogy": true}], "energy_above_that_mixture_meV_per_atom": 11}, "structure": {"cell": {"a": 7.327, "b": 4.349, "c": 7.551, "beta": 110.05}, "sites": [["Na", "1a", 0, 0, 0], ["Na", "1f", 0, 0.5, 0.5], ["Pm", "1e", 0.5, 0.5, 0], ["Ac", "1g", 0.5, 0, 0.5], ["Se", "2m", 0.2594, 0, 0.7642], ["Se", "2n", 0.2534, 0.5, 0.2384]], "relaxed_in": "r²SCAN+rVV10", "before_relaxation": {"source": "a calculated one from the Alexandria database", "space_group": "P2/m", "cell": {"a": 7.457, "b": 4.387, "c": 7.612, "beta": 109.9}, "sites": [["Na", "1a", 0, 0, 0], ["Na", "1f", 0, 0.5, 0.5], ["Pm", "1e", 0.5, 0.5, 0], ["Ac", "1g", 0.5, 0, 0.5], ["Se", "2m", 0.2638, 0, 0.7652], ["Se", "2n", 0.258, 0.5, 0.2403]]}}, "notes_on_the_results": {"notes": ["Through its 6 Se, Na1 shares edges with 6 Na, 4 Pm and 2 Ac, and corners with 6 Ac. Through its 6 Se, Na2 shares edges with 6 Na, 2 Pm and 4 Ac, and corners with 6 Pm. Through its 6 Se, Pm shares edges with 6 Na, 2 Pm and 4 Ac, and corners with 6 Na. Through its 6 Se, Ac shares edges with 6 Na, 4 Pm and 2 Ac, and corners with 6 Na.", "No moments survive from a start with parallel spins.", "The band gap is indirect, from a point near k = (0, 0.13, 0) to the zone-boundary point k = (0.5, 0.5, −0.5). The least direct gap lies at Γ. Here k is in the reciprocal axes of the conventional cell.", "In VASP's r²SCAN, the gap with spin–orbit coupling is 2.25 eV, against 2.35 eV without it. Its band edges weren't searched for again with spin–orbit coupling, so its gap with that may be too wide."]}, "run_times": {"relaxation_and_ground_state": ["The learned potential PET-OMat, first guess at the structure, which DFT may not use (8 atoms): 9 s on 4 vCPUs (AMD EPYC).", "Our DFT code, r²SCAN+rVV10 single point, 2 runs (8 atoms): 29 s (168 k-points) and 39 s (48 k-points, spin-polarised) on 4 vCPUs (Intel Xeon).", "Our DFT code, r²SCAN+rVV10 relaxation (8 atoms, 48 k-points, 6 steps): 1.7 min on 4 vCPUs (Intel Xeon).", "Our DFT code, r²SCAN+rVV10 single point with band energies (8 atoms, 48 k-points, bands at 109 k-points): 15 s on 16 vCPUs (Intel Xeon).", "Our DFT code, r²SCAN+rVV10 single point with band energies (8 atoms, 48 k-points, bands at 30 k-points): 36 s on 4 vCPUs (Intel Xeon)."]}}